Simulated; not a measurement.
{"formula": "Ca3In2As4", "space_group": "Pnnm", "property": "point defect", "of": {"defect": "Ca on In's site"}, "method": {"name": "HSE06 supercell at one k-point, with the atoms held where r²SCAN+rVV10 left them after a search in PBEsol, and corrected for its size", "program": "VASP 6.6.1, with our DFT code for the band gap and the permittivities, and pydefect 0.10.1 for the correction"}, "notes": ["Charges from +1 to −1 were calculated, in a supercell of 72 atoms whose images lie 10.9 Å apart. There, at one mean-value k-point, away from Γ, VASP relaxed eight defect structures with PBEsol, and then, with r²SCAN+rVV10, the best at each charge that the defect held. A relaxation stops, often at its first step in the second functional, once it is predicted to gain under 4 meV more in the first or 8 meV in the second, and that gain is counted. One that runs out of steps may have up to 50 meV left. The size correction (after Kumagai and Oba) uses a static permittivity of 16 to 24 by axis.", "Only the nearest neighbours are listed, so longer bonds may be left out.", "A shallow level's depth isn't the hybrid's own, since the model takes its mass and permittivity from the study in r²SCAN."], "caution": "The crystal's structure or ground state is in some doubt; see the notes after the results.", "values": {"host_band_gap_eV": 0.88, "stable_charges": [0, -1], "transition_levels": [{"charges": "0/-1", "above_valence_band_eV": 0.01, "below_conduction_band_eV": 0.86, "kind": "shallow acceptor"}]}, "structure": {"cell": {"a": 6.606, "b": 16.095, "c": 4.314}, "sites": [["Ca", "2a", 0, 0, 0], ["Ca", "4g", 0.2779, 0.1954, 0], ["In", "4g", 0.14, 0.4117, 0], ["As", "4g", 0.2289, 0.827, 0], ["As", "4g", 0.2576, 0.5708, 0]], "relaxed_in": "r²SCAN+rVV10", "starting_structure": "a calculated one from the Materials Project"}, "ground_state": {"method": "r²SCAN+rVV10", "program": "our DFT code", "energy_above_hull_meV_per_atom": 0, "magnetic_order": "none"}, "notes_on_the_results": {"notes": ["VASP then ran HSE06 on two of the defect's structures and on the perfect cell, with the atoms held. Those are the states that were stable in r²SCAN or might become so, and the hybrid hasn't tested any other charge. The valence-band top is the perfect cell's highest level, moved by r²SCAN's step from its k-point to the true top, and the gap of 0.9 eV is HSE06's by our DFT code.", "As the Fermi level rises through the gap, the defect's charge goes from 0 to −1. (0/−1) is shallow: no deeper state of its hole was found, and a hydrogen-like model with a calculated band mass of 0.27 free-electron masses binds it by roughly 0.01 eV. No positive state was found to be stable in the gap.", "Counting from the valence-band top, the study from r²SCAN+rVV10's energies, in the same gap, has (0/−1) shallow, about 0.01 eV from the valence-band top by a hydrogen-like model.", "At a charge of −1, it has 4 As at 2.81 to 2.84 Å and 1 In at 3.31 Å, where In had 4 As at 2.64 to 2.69 Å and 1 In at 3.39 Å.", "The remaining notes are on the crystal's structure and ground state.", "Learned potentials relaxed some other structures of this formula and put them higher, and DFT didn't calculate them, so one may still be lower.", "At its size, the gap in r²SCAN+rVV10 is typically 20 to 40% too narrow, by our tests, and can be under half the real one."], "on_the_method": {"known_error": "This sort of defect wasn't checked systematically, but donors' levels deeper than 0.1 eV were 0.3 eV from measured ones on average, and anion vacancies' 0.5 eV."}}, "run_times": {"this_property": ["Our DFT code, r²SCAN single point, 2 runs (18 atoms): 15 s (24 k-points) and 22 s (84 k-points) on 4 vCPUs (AMD EPYC).", "Our DFT code, r²SCAN single point with band energies (18 atoms, 48 k-points, bands at 90 k-points): 24 s on 16 vCPUs (AMD EPYC).", "Our DFT code, r²SCAN single point with band energies (18 atoms, 48 k-points, bands at 4 k-points): 20 s on 4 vCPUs (AMD EPYC).", "Our DFT code, HSE06 single point with band energies (18 atoms, 32 k-points, bands at 1 k-point): 1.9 min on 32 vCPUs (Intel Xeon).", "Our DFT code, r²SCAN single point with band energies (18 atoms, 64 k-points, bands at 4 k-points): 21 s on 4 vCPUs (AMD EPYC).", "Our DFT code, r²SCAN DFPT Γ-point phonons, permittivity and Born charges with their ground state (18 atoms, 84 k-points, further k-points of its own for the field's response): 8.8 min on 16 vCPUs (Intel Xeon).", "pydefect, finite-size charge corrections, 9 runs: 2 to 3 s each on 4 vCPUs, summing to 23 s.", "Its runs, timed or not, include those on the perfect crystal, and the semilocal search for the defect's structures."]}}